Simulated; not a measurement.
{"formula": "Ba3Zr2S7", "space_group": "Cmmm", "property": "refractive index and optical absorption", "method": {"name": "r²SCAN+rVV10 by independent particles, moved to HSE06's gap, without excitons, local fields, phonons or spin–orbit coupling", "program": "dft", "known_error": "In our tests on 54 crystals with direct gaps over 1.2 eV, it missed the refractive index measured below the gap by 3% on average, while Abbe numbers were about a quarter too high, and absorption near the edge was often only half the measured."}, "notes": ["Local fields would lower the index and the absorption most for light polarised perpendicular to its layers. In our tests on four layered semiconductors, that index less the one within the layers was 0.2 to 0.6 too high, so a large birefringence may be half the real one, and a small one many times too small or of the wrong sign.", "The onsets share the error of HSE06's gap. In our tests on 150 semiconductors to which it gave 1 to 4 eV, HSE06 missed the measured gap by 0.3 eV on average, and was up to about 1 eV too narrow in ionic ones."], "caution": "Some of these results are doubtful; see the notes after them.", "values": {"refractive_index_at_long_wavelengths": 2.69, "electronic_permittivity": 7.23, "refractive_index_at_589_nm": 3.24, "refractive_index_at_589_nm_by_polarisation": {"along a": 3.23, "along b": 3.21, "along c": 3.27}, "birefringence_at_long_wavelengths": 0.079, "birefringence_at_589_nm": 0.057, "abbe_number": null, "onset_of_direct_absorption_at_1_per_μm_eV": 2.08, "onset_above_band_gap_eV": 0.93, "onset_of_direct_absorption_at_10_per_μm_eV": 2.37, "direct_absorption_at_589_nm_per_μm": 1.5, "efficiency_of_an_ideal_solar_cell_0.5_μm_thick_by_direct_absorption_percent": 15.6}, "structure": {"cell": {"a": 5.06, "b": 25.276, "c": 4.904}, "sites": [["Ba", "2a", 0, 0, 0], ["Ba", "4i", 0, 0.1823, 0], ["Zr", "4j", 0, 0.3974, 0.5], ["S", "2c", 0.5, 0, 0.5], ["S", "4i", 0, 0.4007, 0], ["S", "4j", 0, 0.0964, 0.5], ["S", "4j", 0, 0.2986, 0.5]], "relaxed_in": "r²SCAN+rVV10", "starting_structure": "a calculated one from the Alexandria database"}, "ground_state": {"method": "r²SCAN+rVV10", "program": "dft", "energy_above_hull_meV_per_atom": 78, "magnetic_order": "none"}, "notes_on_the_results": {"notes": ["Every transition is moved up by 0.48 eV, which makes the least direct gap 1.27 eV, as in HSE06. The band gap in HSE06 is 1.15 eV, and without phonons nothing is absorbed between the two.", "The transition across r²SCAN+rVV10's least direct gap, at Γ, is forbidden or nearly so: its Kane energy 2|p|²/m is under 0.01 eV. The first transition at that point whose mean Kane energy is 1 eV or more lies 0.83 eV higher.", "Direct absorption that is under 1 per μm, but can still matter in a thick piece, begins at the least direct gap of 1.27 eV.", "Some polarisation reaches 1 per μm at 1.62 eV, and at 2.19 eV all of them do, a spread of 0.57 eV. By axis, it is first reached at 1.63 eV along a, 2.19 eV along b and 1.62 eV along c. In between, the strongest absorption falls back to 0.96 per μm, at 2.01 eV.", "Up to 8 eV, the mean ε₂, smoothed by 0.1 eV, has peaks of 8.3 at 3.8 eV and 6.3 at 6.8 eV.", "Light of 589 nm lies above the direct gap, so the index there is the real part of a complex one, which we haven't tested and which can change fast with the wavelength. The mean index rises by 0.2848 from 656 to 486 nm, for an Abbe number of 7.9, which doesn't count, since the crystal absorbs at or near those wavelengths.", "Sunlight (AM1.5G) offers 42.5 mA/cm² above the band gap of 1.15 eV, of which a film 500 nm thick on a mirror, with no reflection at its front, absorbs 20.3 by direct transitions. With only the radiative loss of a perfect absorber with that gap, a film's efficiency would be 15.6%.", "The remaining notes are on the crystal's structure and ground state.", "Another structure of this formula, a measured one (COD 2006288) in space group P4_2/mnm, lies 78 meV per atom below the crystal.", "At its size, the gap in r²SCAN+rVV10 is typically 20 to 40% too narrow, by our tests, and can be under half the real one."]}, "run_times": {"this_property": ["HSE06 single point with band energies (12 atoms, 60 k-points, bands at 5 k-points): 32 s on 16 vCPUs (Intel Xeon).", "r²SCAN+rVV10 single point with independent-particle optics (12 atoms, 100 k-points, 130 bands, k·p interpolation between the k-points): 1.9 min on 4 vCPUs (Intel Xeon).", "r²SCAN+rVV10 single point with independent-particle optics (12 atoms, 100 k-points, 1 k-point for the optics, 44 empty bands): 22 s on 4 vCPUs (AMD EPYC).", "Together these used 17 vCPU-minutes."]}}